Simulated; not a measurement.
{"title": "On bare bixbyite In₂O₃(111), CF₄ hands one F to one In atom, while the rest of it bonds to an O atom", "sort": "barrier of a ligand's transfer to an oxide", "process": "A model of a step in thermal atomic layer etching. Materials and reagents are varied systematically, so this pair needn't be a known or workable etch.", "equation": "O* + CF₄ → O–CF₃* + F*", "notation": "A star marks what is bound to the surface. Each gas is the one written molecule, though some would condense or form dimers, as those of Al and Ga do strongly.", "surface": "bare bixbyite In₂O₃(111). The reacting atom is one of the top In atoms, chosen for its low coordination. It starts with 5 O as neighbours. Only paths that hand the ligand to that atom were searched.", "series": [{"series": "On oxides, CF₄ hands one F to a metal atom, while the rest of it bonds to an O atom", "what_changes": "the surface", "here": "bare bixbyite In₂O₃(111)"}, {"series": "On the (111) face of a bixbyite oxide, CF₄ hands one F to a metal atom, while the rest of it bonds to an O atom", "what_changes": "the compound", "here": "In₂O₃"}, {"series": "On bare bixbyite In₂O₃(111), a reagent hands one F to one In atom, while the rest of it bonds to an O atom", "what_changes": "the reagent", "here": "CF₄"}, {"series": "On bare bixbyite In₂O₃(111), MF₄ hands one F to one In atom, while the rest of it bonds to an O atom", "what_changes": "the central atom M", "here": "C"}], "method": {"slab": "The slab was cut from the bulk crystal, with 3 trilayers, of which the lowest is held. Its back is bare and relaxed. For this record DFT relaxed all but the 40 held atoms of the slab's 120 (In₄₈O₇₂), in a periodic cell of 14.32 by 14.32 Å at 120° (1.78 nm²) that is 25 Å high.", "dft": "Plane-wave PAW DFT, with a cutoff of 570 eV (around which the plane waves fade out), the Γ point alone, Gaussian smearing of 0.02 eV and a dipole correction. Each gas is one molecule in a box, at the same cutoff. Structures were converged on r²SCAN+rVV10's own forces, to 0.03 eV/Å unless a doubt says otherwise, by our optimiser, in which a learned potential only chooses the next point. Each energy is then a single point with a search for lower electronic states, magnetic ones included. The values in HSE06-D3(BJ), rev-vdW-DF2, RPBE and ωB97M-V are such single points on r²SCAN+rVV10's structures, and not those methods' own minima or saddles. RPBE has no dispersion term, so can put a state that dispersion binds, as it does a large adsorbed molecule, far too high.", "search": "Paths were searched with the potential PET-MAD (PET-MAD-S 1.6, learned from r²SCAN without spin), with D3(BJ) added. From 32 choices of reacting atoms it relaxed 248 poses with the bonds half made, tried to climb from 36 of them to saddles, and drove the bonds from 20 other starts, and found 19 paths, repeats included. The choices were of these sorts: C goes to a bridging O of the same In atom; C goes to a bridging O that isn't bonded to that In atom. 3 of the lowest paths were then tried in DFT. The record gives one that runs downhill from the gas if there is one, and otherwise the lowest, preferring those without side reactions. Each saddle has a negative curvature in DFT, and was followed down on both sides. A lower path, or another reaction altogether, may exist. Any barrier between the gas and the path's start wasn't searched for in DFT.", "zero_point_terms": "They are harmonic, from the vibrations of 13 atoms at and around the reacting bonds, with all the others held.", "warnings": "The optimiser's points go through the program's interface for dynamics, which can warn of a trajectory's energy whenever the search jumps to an unrelated structure. A real change of electronic state at a given structure shows against its single point, and is then listed as a doubt."}, "known_errors": ["This sort of step hasn't been checked against measurements on surfaces.", "A search with twice the effort and another seed led DFT to a highest saddle or a product over 0.1 eV lower in 8 of 28 repeated cases (by up to 1.19 eV), and to another sort of outcome in 3. On bare oxides alone, it found a lower one in 4 of 7. A finer k-mesh changed 14 cases' energies by 0.003 eV on average (0.4% of their mean size), and by at most 0.01.", "Molecules and crystals passed our check of the changes between like cases, against measured or tabulated enthalpies, which include the vibrations that these energies lack. r²SCAN+rVV10's mean errors, with their shares of the enthalpies' mean size, were 0.17 eV (5%) for 19 sublimations of halides, 0.10 eV (9%) for 13 gaseous dimers and adducts, 0.31 eV (33%) for 9 gas reactions that each exchange two to four F for Cl (half of it from InF₃ alone) and 0.33 eV (35%) for 4 reactions that form gaseous acetylacetonates. In the first two groups its values mostly lie above the enthalpies. On r²SCAN+rVV10's structures the four shares were 4, 8, 50 and 52% in HSE06-D3(BJ); 11, 10, 39 and 46% in rev-vdW-DF2; 43, 42, 41 and 53% in RPBE; 4, 5, 35 and 24% in ωB97M-V.", "Energies are electronic ones, extrapolated to no smearing, with no zero-point, thermal or entropy terms and no spin–orbit coupling. They hold for this slab and coverage, and the slab's size wasn't varied for this case.", "Products in which the halogen has also taken the site of one of the surface's O weren't sought, so the series leave out the few that turned up. "], "reacting_bonds": {"site_and_mechanism": "C goes to a bridging O of the same In atom", "bonds_to_form": ["F124–In107", "C121–O116"], "bonds_to_break": ["C121–F124"], "bonds_free_to_break_or_stay": ["O116–In107"]}, "outcome": "One saddle was found on the path.", "values": [{"quantity": "barrier", "definition": "The energy of the saddle less that of the adsorbed complex. The path itself starts 0.09 eV above the latter, and no barrier between those two was calculated.", "eV": {"r²SCAN+rVV10": 2.41, "HSE06-D3(BJ)": 2.79, "rev-vdW-DF2": 2.31, "RPBE": 2.59, "ωB97M-V": 2.73}, "agreement": "The slab's 4 methods with dispersion span 0.48 eV, or 20% of r²SCAN+rVV10's value.", "zero_point_term_to_add_eV": {"r²SCAN+rVV10": -0.04}}, {"quantity": "saddle's energy from the gas", "definition": "The energy of the saddle less that of the reactants apart. It's negative where the saddle lies below the gas's level.", "eV": {"r²SCAN+rVV10": 2.04, "HSE06-D3(BJ)": 2.54, "rev-vdW-DF2": 2.1, "RPBE": 2.8, "ωB97M-V": 2.38}, "agreement": "The slab's 4 methods with dispersion agree on the sign, and span 0.50 eV, or 25% of r²SCAN+rVV10's value. RPBE, without dispersion, has the same sign as r²SCAN+rVV10.", "zero_point_term_to_add_eV": {"r²SCAN+rVV10": -0.03}}, {"quantity": "reverse barrier", "definition": "The energy of the saddle less that of the path's end.", "eV": {"r²SCAN+rVV10": 4.05, "HSE06-D3(BJ)": 4.33, "rev-vdW-DF2": 3.79, "RPBE": 3.88, "ωB97M-V": 4.43}, "agreement": "The slab's 4 methods with dispersion span 0.64 eV, or 16% of r²SCAN+rVV10's value.", "zero_point_term_to_add_eV": {"r²SCAN+rVV10": -0.04}}, {"quantity": "largest rise", "definition": "Each method's own largest rise from one state to a later one, between the reactants and the products, among the states that it calculated. In r²SCAN+rVV10 it's from the adsorbed complex to the saddle.", "eV": {"r²SCAN+rVV10": 2.41, "HSE06-D3(BJ)": 2.79, "rev-vdW-DF2": 2.31, "RPBE": 2.8, "ωB97M-V": 2.73}, "agreement": "The slab's 4 methods with dispersion span 0.48 eV, or 20% of r²SCAN+rVV10's value.", "zero_point_term_to_add_eV": {"r²SCAN+rVV10": -0.04}}, {"quantity": "adsorption energy", "definition": "The energy of the adsorbed complex less that of the reactants apart. It's negative where the gas binds, before it reacts. Only places near the reacting sites were searched.", "eV": {"r²SCAN+rVV10": -0.36, "HSE06-D3(BJ)": -0.24, "rev-vdW-DF2": -0.21, "RPBE": 0.2, "ωB97M-V": -0.34}, "agreement": "The slab's 4 methods with dispersion agree on the sign, and span 0.15 eV, or 42% of r²SCAN+rVV10's value. RPBE, without dispersion, has the opposite sign to r²SCAN+rVV10.", "zero_point_term_to_add_eV": {"r²SCAN+rVV10": 0.01}}, {"quantity": "reaction energy", "definition": "The energy of the path's end less that of the reactants apart. It's negative where the step releases energy. The product is the minimum in which this path ends, and may not be the lowest.", "eV": {"r²SCAN+rVV10": -2.01, "HSE06-D3(BJ)": -1.79, "rev-vdW-DF2": -1.69, "RPBE": -1.08, "ωB97M-V": -2.05}, "agreement": "The slab's 4 methods with dispersion agree on the sign, and span 0.36 eV, or 18% of r²SCAN+rVV10's value. RPBE, without dispersion, has the same sign as r²SCAN+rVV10.", "zero_point_term_to_add_eV": {"r²SCAN+rVV10": 0.01}}, {"quantity": "reaction energy to the lowest product found", "definition": "The same equation's energy, to a product that DFT relaxed from a given start, which came from a separate calculation of how this gas splits on this face. No path to that product is given. This case's series take this value. Its route or site: C goes to a bridging O that isn't bonded to that In atom. In it In107 is bonded to O116, O110, O78, O109 and O89; O119 is bonded to C121, In105, In100 and In98; C121 is bonded to O119, F123, F125 and F124; F122 is bonded to In105 and In102. In that product the ligand is mainly on another metal atom than the reacting one.", "eV": {"r²SCAN+rVV10": -2.32, "HSE06-D3(BJ)": -2.14, "rev-vdW-DF2": -1.96, "RPBE": -1.31, "ωB97M-V": -2.39}, "agreement": "The slab's 4 methods with dispersion agree on the sign, and span 0.43 eV, or 19% of r²SCAN+rVV10's value. RPBE, without dispersion, has the same sign as r²SCAN+rVV10."}], "rate_constants": {"about": "log₁₀ of rates in s⁻¹ over one saddle at one site, by harmonic transition-state theory. Each takes its method's energies, and r²SCAN+rVV10's quantum vibrations of the atoms that the zero-point terms cover, with those under 50 cm⁻¹ raised to that. The spread is that of the methods with dispersion. It isn't the whole error, since tunnelling, other paths, anharmonic motion and the other atoms' entropy are left out. None is given where a barrier is too low for the theory, or from a molecule that the method binds by under 3kT. They haven't been checked against measurements, and aren't rates of growth or etching.", "tables": [{"of": "From the gas over the saddle. It's for a free site and an ideal gas at 1 Torr, and holds while adsorbed molecules mostly desorb again. None is given where they would mostly fill the site.", "rates": [{"celsius": 150, "log10_per_second": {"r²SCAN+rVV10": -22.4, "HSE06-D3(BJ)": -28.4, "rev-vdW-DF2": -23.1, "RPBE": -31.4, "ωB97M-V": -26.5}, "spread_in_decades": 6.0}, {"celsius": 250, "log10_per_second": {"r²SCAN+rVV10": -17.7, "HSE06-D3(BJ)": -22.5, "rev-vdW-DF2": -18.2, "RPBE": -25.0, "ωB97M-V": -20.9}, "spread_in_decades": 4.8}, {"celsius": 350, "log10_per_second": {"r²SCAN+rVV10": -14.4, "HSE06-D3(BJ)": -18.5, "rev-vdW-DF2": -14.9, "RPBE": -20.5, "ωB97M-V": -17.2}, "spread_in_decades": 4.1}]}, {"of": "From the adsorbed complex over the saddle. The molecule can desorb instead, so this doesn't rank gases by how readily they react.", "rates": [{"celsius": 150, "log10_per_second": {"r²SCAN+rVV10": -16.4, "HSE06-D3(BJ)": -21.0, "rev-vdW-DF2": -15.3, "RPBE": null, "ωB97M-V": -20.2}, "spread_in_decades": 5.7}, {"celsius": 250, "log10_per_second": {"r²SCAN+rVV10": -11.0, "HSE06-D3(BJ)": -14.7, "rev-vdW-DF2": -10.1, "RPBE": null, "ωB97M-V": -14.1}, "spread_in_decades": 4.6}, {"celsius": 350, "log10_per_second": {"r²SCAN+rVV10": -7.4, "HSE06-D3(BJ)": -10.5, "rev-vdW-DF2": -6.6, "RPBE": null, "ωB97M-V": -10.0}, "spread_in_decades": 3.9}]}, {"of": "Backwards from the path's end over the saddle.", "rates": [{"celsius": 150, "log10_per_second": {"r²SCAN+rVV10": -35.5, "HSE06-D3(BJ)": -38.8, "rev-vdW-DF2": -32.3, "RPBE": -33.4, "ωB97M-V": -40.0}, "spread_in_decades": 7.7}, {"celsius": 250, "log10_per_second": {"r²SCAN+rVV10": -26.3, "HSE06-D3(BJ)": -29.0, "rev-vdW-DF2": -23.7, "RPBE": -24.6, "ωB97M-V": -29.9}, "spread_in_decades": 6.2}, {"celsius": 350, "log10_per_second": {"r²SCAN+rVV10": -20.1, "HSE06-D3(BJ)": -22.3, "rev-vdW-DF2": -17.9, "RPBE": -18.7, "ωB97M-V": -23.1}, "spread_in_decades": 5.2}]}]}, "notes": ["The ligand lands beside the reacting atom, on In102 and In105, and not In107."], "states": {"about": "All of these are r²SCAN+rVV10's, unless a key names another method. An atom's number is its place in the cell, and a bonded neighbour is any atom within about 1.3 times the sum of the covalent radii, which at a saddle can be a mere contact. Energies count from the surface before the step, with any arriving gas far away. An imaginary wavenumber is from DFT's curvature along a direction that the optimiser's model gave, so its size is a lower limit. A slab's gap and edges are those of the whole thin slab at its k-points, surface states and underside included, so they aren't the material's own. Where a molecule has no bound empty level, its LUMO is a state of its box. The dipole is the whole cell's, and is positive where its positive end is on top.", "in_order": [{"state": "the surface before the step", "is": "a minimum", "lengths_Å": {"O116–In107": 2.1}, "bonded_neighbours_Å": {"In107": "O116 2.10, O78 2.13, O109 2.13, O110 2.15, O89 2.30", "O116": "In107 2.10, In105 2.15, In93 2.15"}, "bader_charges_e": {"In107": 1.91, "O116": -1.25}, "gap_eV": {"r²SCAN+rVV10": 1.42, "HSE06-D3(BJ)": 2.39}, "band_edges_from_the_vacuum_eV": {"r²SCAN+rVV10": {"highest_filled": -6.51, "lowest_empty": -5.09}, "HSE06-D3(BJ)": {"highest_filled": -7.19, "lowest_empty": -4.8}}, "dipole_e_Å": 0.0}, {"state": "the arriving gas", "is": "a molecule of CF₄", "lengths_Å": {"C121–F124": 1.32}, "bonded_neighbours_Å": {"C121": "F125 1.32, F124 1.32, F123 1.32, F122 1.32", "F124": "C121 1.32"}, "bader_charges_e": {"C121": 2.66, "F124": -0.67}, "homo_lumo_gap_eV": {"r²SCAN+rVV10": 10.79, "HSE06-D3(BJ)": 11.87}}, {"state": "the adsorbed complex", "is": "a minimum off the path, the lowest that was found with the gas whole, which may lie at another site", "energy_eV": -0.36, "lengths_Å": {"C121–F124": 1.32, "F123–In94": 2.86, "F125–In102": 2.91}, "bonded_neighbours_Å": {"In94": "O91 2.09, O112 2.10, O69 2.15, O86 2.18, O92 2.20", "In102": "O114 2.08, O89 2.14, O75 2.14, O110 2.16, O91 2.29", "C121": "F122 1.31, F124 1.32, F123 1.33, F125 1.34", "F123": "C121 1.33", "F124": "C121 1.32", "F125": "C121 1.34"}, "bader_charges_e": {"In94": 1.91, "In102": 1.91, "C121": 2.65, "F123": -0.67, "F124": -0.67, "F125": -0.68, "sum over the atoms from the gas": -0.03}, "gap_eV": {"r²SCAN+rVV10": 1.43, "HSE06-D3(BJ)": 2.41}, "dipole_e_Å": 0.16}, {"state": "the path's start", "is": "a minimum", "energy_eV": -0.27, "lengths_Å": {"F124–In107": 2.83, "C121–O116": 3.13, "C121–F124": 1.34, "O116–In107": 2.1}}, {"state": "the saddle", "is": "a saddle", "energy_eV": 2.04, "lengths_Å": {"F124–In107": 2.15, "C121–O116": 2.06, "C121–F124": 1.86, "O116–In107": 2.2}, "angles_deg": {"C121–F124–In107": 109, "O116–In107–F124": 66, "F124–C121–O116": 74, "In107–O116–C121": 100}, "imaginary_wavenumber_per_cm": 343, "bonded_neighbours_Å": {"In107": "O109 2.14, O110 2.15, O78 2.17, O116 2.20, O89 2.30, F124 2.15", "O116": "In93 2.18, In107 2.20, In105 2.21", "C121": "F122 1.30, F125 1.32, F123 1.33", "F124": "In107 2.15"}, "bader_charges_e": {"In107": 1.99, "O116": -1.12, "C121": 2.34, "F124": -0.63, "sum over the atoms from the gas": -0.25}, "gap_eV": {"r²SCAN+rVV10": 1.44, "HSE06-D3(BJ)": 2.42}, "dipole_e_Å": -0.07}, {"state": "the path's end", "is": "a minimum", "energy_eV": -2.01, "lengths_Å": {"F124–In107": 3.68, "C121–O116": 1.33, "C121–F124": 3.55, "O116–In107": 2.33}, "bonded_neighbours_Å": {"In107": "O110 2.08, O109 2.10, O78 2.11, O89 2.19, O116 2.33", "O116": "C121 1.33, In107 2.33, In93 2.45, In105 2.47", "C121": "O116 1.33, F123 1.34, F122 1.35, F125 1.37", "F124": "In102 2.22, In105 2.24"}, "bader_charges_e": {"In107": 1.93, "O116": -1.28, "C121": 2.51, "F124": -0.78, "sum over the atoms from the gas": -0.27}, "gap_eV": {"r²SCAN+rVV10": 1.42, "HSE06-D3(BJ)": 2.41}, "dipole_e_Å": -0.26, "other_bonds_since_the_reactants": "In102–F124 and In105–F124 formed"}]}, "structures": {"about": "Positions in Å of the reacting groups and the atoms that hold them, with the vacuum along +z. The minima and saddles are r²SCAN+rVV10's. The slab is periodic in its plane, so two bonded atoms may be printed a cell apart.", "the path's start": "O78 5.51 3.12 10.99; O89 3.24 4.23 12.36; In93 3.32 -0.17 12.84; In102 3.71 6.25 12.84; In105 1.80 2.72 12.97; In107 5.17 3.21 13.09; O109 6.98 2.15 13.48; O110 5.53 5.29 13.48; O116 3.66 1.82 13.55; C121 4.42 2.06 16.58; F122 3.11 2.05 16.48; F123 4.93 0.95 16.08; F124 4.91 3.12 15.91; F125 4.77 2.18 17.85", "the saddle": "O78 5.50 3.11 11.03; O89 3.24 4.19 12.38; In93 3.31 -0.21 12.82; In102 3.70 6.26 12.86; In105 1.78 2.75 13.00; In107 5.18 3.27 13.18; O109 6.97 2.14 13.49; O110 5.55 5.37 13.38; O116 3.64 1.77 13.67; C121 3.75 1.78 15.73; F122 2.52 2.18 15.89; F123 3.85 0.47 15.58; F124 4.42 3.44 15.18; F125 4.48 2.01 16.81", "the path's end": "O78 5.60 3.07 10.96; O89 3.37 3.96 12.23; In93 3.29 -0.24 12.80; In102 3.50 6.10 13.00; In105 1.73 2.99 13.17; In107 5.31 3.32 13.03; O109 6.98 2.13 13.47; O110 5.49 5.34 13.48; O116 3.77 1.85 13.98; C121 3.87 1.87 15.30; F122 2.70 2.18 15.88; F123 4.29 0.71 15.82; F124 2.22 4.86 14.31; F125 4.77 2.83 15.69"}, "run_times": ["search for a molecule's low forms with the learned potential OrbMol-v2 (5 atoms): 15 s on 8 vCPUs (AMD EPYC).", "search for the step's paths with the learned potential PET-MAD and D3(BJ) (125 atoms): 4,760 s on 16 vCPUs (Intel Xeon).", "r²SCAN+rVV10 relaxation, with the learned potential PET-MAD choosing the steps, 11 runs (120 to 125 atoms): 44 to 276 s each on 16 vCPUs (AMD EPYC, AMD EPYC 9755, Intel Xeon).", "r²SCAN+rVV10 single point, with a search for lower electronic states, 14 runs (120 to 125 atoms): 64 to 196 s each on 16 vCPUs (AMD EPYC, AMD EPYC 9755, Intel Xeon, Intel Xeon 6975P-C).", "r²SCAN+rVV10 relaxation of a molecule in the DFT code, with the learned potential PET-MAD choosing the steps (5 atoms): 14 s on 8 vCPUs (AMD EPYC).", "r²SCAN+rVV10 single point of a molecule in the DFT code, with a search for lower electronic states (5 atoms): 13 s on 8 vCPUs (AMD EPYC).", "r²SCAN+rVV10 search for saddles and their ends in the DFT code, with the learned potential PET-MAD choosing the steps (125 atoms): 1,711 s on 16 vCPUs (AMD EPYC).", "search for the lowest product with the learned potential PET-MAD and D3(BJ) (125 atoms): 503 s on 16 vCPUs (AMD EPYC).", "rev-vdW-DF2 single point of a molecule in the DFT code, with a search for lower electronic states (5 atoms): 12 s on 8 vCPUs (AMD EPYC).", "RPBE single point of a molecule in the DFT code, with a search for lower electronic states (5 atoms): 7 s on 8 vCPUs (AMD EPYC).", "HSE06-D3(BJ) single point of a molecule in the DFT code, with a search for lower electronic states (5 atoms): 15 s on 8 vCPUs (AMD EPYC).", "ωB97M-V single point of a molecule in the DFT code, with a search for lower electronic states (5 atoms): 33 s on 8 vCPUs (AMD EPYC).", "rev-vdW-DF2 single point, with a search for lower electronic states, 2 runs (120 to 125 atoms): 61 to 135 s each on 16 vCPUs (AMD EPYC, AMD EPYC 9755).", "RPBE single point, with a search for lower electronic states, 2 runs (120 to 125 atoms): 54 to 101 s each on 16 vCPUs (AMD EPYC, AMD EPYC 9755).", "HSE06-D3(BJ) single point, with a search for lower electronic states (120 atoms): 14 s on one H200.", "ωB97M-V single point, with a search for lower electronic states, 2 runs (120 to 125 atoms): 35 to 39 s each on one H100.", "rev-vdW-DF2 single points on 3 structures in the DFT code, with a search for lower electronic states (125 atoms): 355 s on 16 vCPUs (Intel Xeon).", "RPBE single points on 3 structures in the DFT code, with a search for lower electronic states (125 atoms): 275 s on 16 vCPUs (Intel Xeon).", "HSE06-D3(BJ) single points on 3 structures in the DFT code, with a search for lower electronic states (125 atoms): 1,662 s on 16 vCPUs (Intel Xeon 6975P-C).", "ωB97M-V single points on 3 structures in the DFT code, with a search for lower electronic states (125 atoms): 7,020 s on 16 vCPUs (Intel Xeon).", "r²SCAN+rVV10 force constants by finite differences in the DFT code, 4 runs (120 to 125 atoms): 538 to 2,105 s each on 16 vCPUs (AMD EPYC, Intel Xeon).", "r²SCAN+rVV10 force constants by finite differences in the DFT code (5 atoms): 62 s on 8 vCPUs (AMD EPYC).", "HSE06-D3(BJ) single point, with a search for lower electronic states (125 atoms): 24 s on one H100."]}